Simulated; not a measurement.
{"formula": "K3YNp2Te6", "space_group": "C2/m", "property": "refractive index and optical absorption", "method": {"name": "r²SCAN+rVV10 by independent particles, moved to HSE06's gap, without excitons, local fields, phonons or spin–orbit coupling", "program": "dft", "known_error": "We have no test on magnets, and in our tests on 54 other crystals with direct gaps over 1.2 eV, it missed the refractive index measured below the gap by 3% on average."}, "notes": ["In a magnet one shift for all transitions is crude, and those within an ion's own shell, which colour many such crystals, are missing. Its magnetic order, with its orbitals, has less symmetry than the given structure, and so adds to any difference between polarisations. Domains, or warmth, would average that part out. With Np, spin–orbit coupling could lower the edge by anything from almost nothing to about 1.2 eV, and no value from this spectrum is corrected for that. If p, d or f levels of Np and Te form a band edge, spin–orbit coupling mixes them, which can brighten a weak or forbidden transition, though not one that parity forbids, and can shrink the spread between polarisations. r²SCAN+rVV10 misplaces the f levels of Np, so the transitions from or to them are unreliable.", "Spin–orbit coupling, which is left out, splits a partly filled f shell, and may change the gap and this spectrum markedly.", "The onsets share the error of HSE06's gap. We have no test on such magnets, and in our tests on four magnetic dioxides of actinides HSE06 missed the measured gap by 0.3 eV on average.", "The remaining notes are on the crystal's structure and ground state.", "A partly filled 5f shell has several states in r²SCAN, and a calculation can end in one that is up to 0.1 eV per atom above the lowest, with another gap and another ranking of the magnetic orders.", "The ground state's moments on neptunium are the spins alone, without the orbital moments that spin–orbit coupling brings. The real moments on neptunium, and their order, may be quite different, or they may vanish.", "With moments on an open 5f shell, the gap in r²SCAN+rVV10 was typically one to two thirds of HSE06's in our tests, both without spin–orbit coupling, which may narrow them.", "With spin–orbit coupling a gap in r²SCAN+rVV10 is usually too narrow, so it needn't be nearer the real one than the gap without.", "r²SCAN+rVV10 can choose the wrong magnetic order, or give one to a crystal that really has none."], "caution": "The crystal's structure or ground state is in some doubt; see the notes after the results.", "structure": {"cell": {"a": 7.867, "b": 13.653, "c": 8.512, "beta": 108.05}, "sites": [["K", "2a", 0, 0, 0], ["K", "4g", 0, 0.3314, 0], ["Y", "2d", 0, 0.5, 0.5], ["Np", "4h", 0, 0.1662, 0.5], ["Te", "4i", 0.2445, 0, 0.7157], ["Te", "8j", 0.235, 0.3364, 0.7149]], "relaxed_in": "r²SCAN+rVV10", "starting_structure": "a calculated one from the Alexandria database"}, "values": {"refractive_index_at_long_wavelengths": 2.51, "electronic_permittivity": 6.32, "refractive_index_at_589_nm": 3.08, "refractive_index_at_589_nm_by_polarisation": {"nearly perpendicular to the ab plane": 2.63, "at 30° from a": 2.98, "at 30° from b": 3.64}, "birefringence_at_long_wavelengths": 0.303, "birefringence_at_589_nm": 1.012, "abbe_number": null, "onset_of_direct_absorption_at_1_per_μm_eV": 1.96, "onset_above_band_gap_eV": 0.23, "onset_of_direct_absorption_at_10_per_μm_eV": 2.22, "direct_absorption_at_589_nm_per_μm": 6.0, "efficiency_of_an_ideal_solar_cell_0.5_μm_thick_by_direct_absorption_percent": 20.5}, "ground_state": {"method": "r²SCAN+rVV10", "program": "dft", "energy_above_hull_meV_per_atom": 0, "magnetic_order": "antiferromagnetic", "kind_of_order_is_decided_in_this_method": false}, "notes_on_the_results": {"notes": ["Every transition is moved up by 0.60 eV, which makes the least direct gap 1.88 eV, as in HSE06. The band gap in HSE06 is 1.73 eV, and without phonons nothing is absorbed between the two.", "The transition across r²SCAN+rVV10's least direct gap is forbidden or nearly so: its Kane energy 2|p|²/m is under 0.01 eV. The first transition at that point whose mean Kane energy is 1 eV or more lies 1.29 eV higher.", "Some polarisation reaches 1 per μm at 1.94 eV, and at 2.12 eV all of them do, a spread of 0.17 eV. The first polarisation lies at 30° from b and the last perpendicular to the ab plane, 87° apart.", "Up to 9 eV, the mean ε₂, smoothed by 0.1 eV, has peaks of 3.4 at 2.3 eV, 6.4 at 3.7 eV and 8.0 at 6.9 eV.", "Light of 589 nm lies above the direct gap, so the index there is the real part of a complex one, which we haven't tested and which can change fast with the wavelength. The mean index doesn't rise from 656 nm to 486, where it is 2.89 and 2.68, so it has no Abbe number.", "The mean indices, the absorption, its onsets and the efficiency are from n and k averaged over the three principal polarisations, whose permittivities are the eigenvalues of the complex tensor. The electronic permittivity is the mean of those eigenvalues in the static limit, and so needn't be the mean index squared. At 589 nm the three polarisations have indices of 2.63, 2.98 and 3.64, and coefficients 4πk/λ of 0.88, 2.4 and 15 per μm. The onsets that are given for single polarisations are for linear ones, which needn't be these. Where the polarisations differ much, a real film or powder can be far from their mean, depending on its grains' size and orientation.", "Sunlight (AM1.5G) offers 21.7 mA/cm² above the band gap of 1.73 eV, of which a film 500 nm thick on a mirror, with no reflection at its front, absorbs 15.6 by direct transitions. With only the radiative loss of a perfect absorber with that gap, a film's efficiency would be 20.5%.", "The remaining notes are on the crystal's structure and ground state.", "In its magnetic order, a distortion strains the crystal by up to 0.2%, which is averaged out in the structure that is given.", "The ground state's band edges weren't searched for again with spin–orbit coupling, so its gap with that may be too wide."]}, "run_times": {"this_property": ["HSE06 single point with band energies, 2 runs (24 atoms, 8 k-points, bands at 6 k-points, spin-polarised): 47 min to 3.1 h each on 32 vCPUs (Intel Xeon).", "PBEsol+U single point, with its SCF unconverged (24 atoms, 4 k-points, spin-polarised): 3.5 min on 4 vCPUs (Intel Xeon).", "PBEsol+U single point (24 atoms, 4 k-points, spin-polarised): 5.3 min on 16 vCPUs (Intel Xeon).", "PBEsol+U single point (24 atoms, 4 k-points, spin-polarised): 37 s on 4 vCPUs (Intel Xeon).", "PBEsol+U search for the lowest filling of the orbitals (24 atoms, 4 k-points, spin-polarised, light settings): 13 min on 4 vCPUs (Intel Xeon).", "r²SCAN+rVV10 single point with independent-particle optics, 2 runs (24 atoms, 72 k-points, spin-polarised): 6.0 min (1 k-point for the optics, 99 empty bands) and 93 min (205 empty bands, k·p interpolation between the k-points) on 16 vCPUs (Intel Xeon).", "Together these used 154 vCPU-hours."]}}